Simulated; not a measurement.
{"fragment": "P", "formula": "P", "face": "θ-CuAl₂(101)", "about": "Part of a network of reactions for the thermal atomic layer deposition of CuAl2 on itself. The slab was cut from the crystal at rev-vdW-DF2's lattice (a = 6.044, c = 4.870 Å), and is 6.3 Å thick, with its lowest 42% of atoms held and Al and Cu outermost. In rev-vdW-DF2 its surface energy is 20% above that of the lowest face that was tried, (001), at chemical potentials midway between those of the film's equilibria with its two neighbouring solids. In rev-vdW-DF2's tests of this slab with Cl, CO and an adatom, a finer k-mesh than the energies' moved an energy of adsorption by up to 0.03 eV (2.5%), a wider cell (where the site was the same) by 0.01 eV (1.1%), and more held layers by 0.11 eV (10.4%), where the percentages are of those energies' mean size. By rev-vdW-DF2's static energies this ending would take up more Al even at the film's Al-poor limit, so a lone fragment here binds to a face that would probably be partly covered. The film is taken to be this form of the crystal, though it may grow in another, or be amorphous.", "method": "Plane-wave PAW DFT. rev-vdW-DF2 made the structures and vibrations, from starts that learned potentials proposed, and r²SCAN+rVV10, optB88-vdW and RPBE are single points on those structures. optB88-vdW is close kin to rev-vdW-DF2, so their agreement shows little, and RPBE has no dispersion, so it binds large fragments too weakly. A star marks what is adsorbed. Each fragment is alone in its cell on a clean face, where a film that grows is crowded and rough. Energies are electronic, with no zero-point energy unless they say so. The slab is Al48Cu24, with its lowest 30 atoms held, in a cell of 1.41 nm² by 20 Å, with a dipole correction. Its k-mesh is 2×2 shifted for structures and 3×3 shifted for energies, which are extrapolated from a Gaussian smearing of 0.2 eV. Each energy had a search for lower electronic states. rev-vdW-DF2's also tested for a magnet, and the other methods have spin only where it found one. Free molecules and solids were relaxed in rev-vdW-DF2 too, in cells and meshes of their own, and each method has one cutoff for them and the slab. Atoms count as bonded within 1.22 times the sum of their covalent radii plus 0.1 Å, and hollows of different stacking aren't told apart. Wavenumbers are with the slab held still, so by the reduced mass the stretch of a bond to one of its atoms is too low, by up to about half where that atom is much the lighter.", "search": "The learned potential PET-MAD relaxed 32 starts, which were made by docking it at random sites. Another learned potential relaxed 48 more starts. DFT relaxed 4 of the proposed structures.", "known_errors": ["Against 9 binding energies of H, O and small molecules on Ru, Rh and Ir, derived from measurements, the mean absolute error was 0.33 eV (29% of the mean size) in rev-vdW-DF2, 0.49 (43%) in r²SCAN+rVV10, 0.33 (29%) in optB88-vdW and 0.29 (25%) in RPBE. In rev-vdW-DF2, all of them were too strong. RPBE's error is mostly that of NH₃ and two alkanes, which it binds too weakly or not at all. In rev-vdW-DF2, 7 differences between them of over 0.2 eV (0.61 on average) were 25% off, and 100% had the right sign. So rev-vdW-DF2 missed our pass mark (0.2 eV and 25%, with differences under 50% off and 85% right in sign). Trends between faces are barely tested. No measured case had a halogen, a precursor or a large ligand, or was on Mo or a compound.", "No measured case had B, Si, P, a bare cluster or a C–C scission, and the error in an energy of formation grows with each atom.", "A random 75 early fragments were searched again, about three times as hard and from another seed. In rev-vdW-DF2 that found a state over 0.1 eV lower (3% of a mean formation energy) in 6 of them, by at most 0.8 eV. The larger ones among them had had about 50 to 65 starts on PET-MAD, where later ones have 112."], "formation_energy_eV": {"reaction": "PH3(g) → P* + 1.5 H2(g)", "rev-vdW-DF2": -0.8, "r²SCAN+rVV10": -0.78, "optB88-vdW": -0.75, "RPBE": -0.47, "range": "0.33 eV, 47% of their mean size (0.05 eV without RPBE)", "signs": "agree"}, "in_rev-vdW-DF2": {"bonded": "P to 4 Al and 1 Cu", "bonds_to_the_slab_Å": {"P1–Al(s)": [2.43, 2.45, 2.53, 2.57], "P1–Cu(s)": [2.46]}, "bader_charge_e": -1.77, "work_function_eV": {"clean": 4.6, "with_it": 4.59}, "d_band_centre_of_the_bonded_atoms_when_clean_eV": -3.3, "largest_move_of_a_slab_atom_Å": 0.35, "wavenumbers_cm-1": "191 209 246", "poses_and_their_eV_above_it_on_the_structures_mesh": [["P to 4 Al and 1 Cu", 0.0], ["P to 2 Al and 1 Cu", 0.26], ["P to 2 Al and 1 Cu", 0.38], ["P to 2 Al and 1 Cu", 0.45]], "structure_Å": "P1 0.00 0.00 0.43; Al(s) 0.40 -0.14 -1.96; Al(s) -1.70 1.54 -0.43; Cu(s) 2.36 -0.21 -0.24; Al(s) 1.25 2.19 -0.02; Al(s) -1.71 -1.81 0.00"}, "run_times": ["a search for a fragment's poses with the learned potential PET-MAD (73 atoms): 46 s on 16 vCPUs (AMD EPYC).", "relaxations with a learned potential, and not DFT (73 atoms): 6 s on one shared H100.", "rev-vdW-DF2 relaxation of a slab, 5 runs (72 to 73 atoms): 38 to 86 s each on 16 vCPUs (AMD EPYC, Intel Xeon).", "rev-vdW-DF2 single point on a slab, with a search for lower electronic states, 3 runs (72 to 73 atoms): 13 to 301 s each on 16 vCPUs (AMD EPYC, Intel Xeon).", "r²SCAN+rVV10 single point on a slab, with a search for lower electronic states, 2 runs (72 to 73 atoms): 116 to 148 s each on 16 vCPUs (AMD EPYC, Intel Xeon).", "optB88-vdW single point on a slab, with a search for lower electronic states, 2 runs (72 to 73 atoms): 30 to 34 s each on 16 vCPUs (AMD EPYC).", "RPBE single point on a slab, with a search for lower electronic states, 2 runs (72 to 73 atoms): 19 to 50 s each on 16 vCPUs (AMD EPYC, Intel Xeon).", "rev-vdW-DF2 force constants of an adsorbate by finite differences in the DFT code (73 atoms): 43 s on 16 vCPUs (AMD EPYC)."]}